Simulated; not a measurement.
{"formula": "CaRh2Sn", "space_group": "Fm-3m", "property": "plasma frequency and Fermi velocity", "method": {"name": "r²SCAN", "program": "The DFT code and BoltzTraP2 26.3.1", "known_error": "In our tests on 28 metals, its plasma frequencies missed the measured ones by 13% in the median and were mostly too high, most of all in the magnets Fe and FeSn, at 1.7 and 2.6 times the measured."}, "notes": ["BoltzTraP2 interpolated the bands from 104 irreducible k-points. The sums over the Fermi surface are at 300 K, without spin–orbit coupling. The plasma frequency is Drude's, unscreened. All electrons are taken to have one mean free path λ, which isn't calculated. Correlations that make electrons heavier are left out."], "caution": "The crystal's structure or ground state is in some doubt; see the notes after the results.", "structure": {"cell": {"a": 6.537}, "sites": [["Ca", "4a", 0, 0, 0], ["Rh", "8c", 0.25, 0.25, 0.25], ["Sn", "4b", 0.5, 0.5, 0.5]], "relaxed_in": "r²SCAN", "starting_structure": "a calculated one from the Open Quantum Materials Database"}, "values": {"plasma_frequency_eV": 3.44, "rms_fermi_velocity_1e5_m_per_s": 5.37, "resistivity_times_mean_free_path_1e-16_ohm_m2": 26.6}, "ground_state": {"method": "r²SCAN", "program": "dft", "energy_above_hull_meV_per_atom": 30, "magnetic_order": "none"}, "notes_on_the_results": {"notes": ["On their own k-mesh, these sums have 0.27 states per eV and atom at the Fermi level.", "The remaining notes are on the crystal's structure and ground state.", "Another structure of this formula, one built by analogy with a form of CaRh₂Si, in space group P6_3/mmc, lies 22 meV per atom below the crystal."]}, "run_times": {"this_property": ["r²SCAN single point with band energies, 3 runs (4 atoms, 9×9×9 k-mesh): from 8 s (bands at 104 k-points) to 14 s (bands at 320 k-points) on 4 vCPUs (AMD EPYC), summing to 31 s.", "BoltzTraP2, band interpolation and Boltzmann transport, 2 runs (4 atoms, 3 bands): 11 s (45 irreducible k-points) and 11 s (104 irreducible k-points) on 4 vCPUs (AMD EPYC).", "Together these used 3.5 vCPU-minutes."]}}